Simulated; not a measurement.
{"material": "amorphous Ta₅₄Hf₄₆ oxide", "family": "optical oxide films and glasses", "design": {"base": "Ta", "second": "Hf", "second_percent": 46, "third": null, "third_percent": 0, "fourth": null, "fourth_percent": 0}, "nominal_atomic_percent": {"Hf": 14.07, "O": 69.42, "Ta": 16.51}, "method": "One cell of this glass, which learned potentials quenched from the melt and DFT then relaxed. One cell's values scatter about the glass's. Springs kept the hot anions from pairing. So fast a quench leaves more disorder than a real glass has, and the composition may really crystallise or unmix. VASP then calculated the cells in r²SCAN+rVV10 at one k-point, without spin. A cell counts as relaxed if no force is over 0.15 eV/Å. A learned potential proposes how the ions follow a strain or a field, and directions in which it slides are pinned. That can leave one cell's modulus a fifth too high. The moduli are Voigt's averages, an upper bound. Neighbours are counted within 1.32 times the cation's usual distance to its three nearest anions, and their means are over the cations. The mean bond length averages each kind of bond's median. The formation energy is from the elements' crystals and molecules, whose runs had their own cutoff and k-meshes, with no correction. The electrons' responses are plain r²SCAN's. The spectrum is of independent electrons on a finer mesh, with the empty bands raised by HSE06's shift. Tauc's line is fitted where α is 30,000 to 200,000 per cm, and no gap is given where it ends well below the cells' lowest transitions. The index is at 633 nm, from ε∞ in a finite field, with that spectrum's dispersion.", "check_against_measurements": {"summary": "Against measurements on dense films and bulk glasses of oxides and oxynitrides, this method's mean error, and its root-mean-square error in a change, were: density 1% low and 5% (45 cases); Young's modulus 18% low and 21% (29 cases); index 1% high and 3% (34 cases); dielectric constant κ 3% low and 37% (76 cases); Tauc gap 13% low and 23% (31 cases, and 1 with no value). Over amorphous materials of all sorts, they were 1% high and 2% for 50 bond lengths, and 1% high and 13% for 53 coordination numbers. No formation energy or thermal conductivity was compared.", "properties": {"density": {"bar": "met", "least_change_taken_as_resolved": "12%"}, "Young's modulus": {"bar": "missed, with an error in a change of 21% (23% among films), against a bar of 11% and 64% for predicting no change", "least_change_taken_as_resolved": "26%"}, "refractive index": {"bar": "missed, with an error in a change of 4.1% among films, against a bar of 3.5% and 19% for predicting no change", "least_change_taken_as_resolved": "7%"}, "dielectric constant κ": {"bar": "missed, with an error in a change of 37% (45% among films), against a bar of 15% and 90% for predicting no change", "least_change_taken_as_resolved": "57%"}, "Tauc gap": {"bar": "missed, with an error in a change of 23%, against a bar of 9% and 39% for predicting no change", "least_change_taken_as_resolved": "26%"}, "mean bond length": {"bar": "missed, with an error in a change of 2.7% among films, against a bar of 2% and 22% for predicting no change", "least_change_taken_as_resolved": "4%"}, "mean coordination number": {"bar": "missed, with an error in a change of 13% (15% among films), against a bar of 10% and 69% for predicting no change", "least_change_taken_as_resolved": "17%"}}}, "atoms_in_the_cell": {"Hf": 14, "O": 68, "Ta": 16}, "density_g_per_cm3": 8.466, "youngs_modulus_gpa": 113.133, "mean_coordination": 6.1, "mean_bond_length_angstrom": 2.031, "formation_energy_ev_per_atom": -3.327, "static_dielectric_constant": 18.573, "refractive_index": 2.098, "tauc_gap_ev": 4.735, "bulk_modulus_gpa": 100.459, "shear_modulus_gpa": 43.105, "electronic_dielectric_constant": 4.247, "hse06_gap_between_levels_at_gamma_ev": 4.597, "failures": [], "structure_from_the_learned_potential": {"cubic_cell_side_angstrom": 10.945, "positions_angstrom": {"Hf": [[7.055, 2.539, 6.406], [10.275, 10.853, 8.22], [1.632, 6.725, 6.188], [0.877, 8.229, 9.238], [3.583, 3.727, 1.641], [3.505, 3.875, 8.566], [8.829, 8.359, 6.52], [4.559, 4.944, 4.584], [10.63, 0.012, 0.803], [5.241, 9.955, 6.751], [2.011, 10.365, 6.157], [10.052, 0.789, 4.922], [1.239, 2.982, 6.341], [10.734, 3.391, 2.615]], "O": [[3.002, 4.128, 6.645], [1.002, 7.685, 3.398], [9.971, 8.902, 1.546], [2.301, 8.489, 5.79], [4.274, 10.641, 0.355], [10.593, 9.859, 10.034], [5.254, 3.895, 0.323], [8.269, 7.251, 0.116], [1.565, 4.203, 1.981], [0.697, 4.88, 5.803], [1.69, 6.801, 8.128], [8.451, 4.013, 10.319], [10.362, 1.688, 9.314], [3.363, 10.68, 7.672], [9.884, 4.844, 4.076], [8.227, 10.8, 8.659], [9.449, 10.25, 6.426], [7.424, 7.583, 8.033], [1.554, 2.926, 8.379], [5.44, 5.585, 6.404], [1.552, 0.464, 10.282], [9.961, 0.115, 2.95], [7.889, 6.353, 2.914], [8.293, 1.534, 5.305], [4.834, 8.174, 7.589], [9.359, 5.335, 8.103], [0.383, 1.002, 6.688], [2.88, 6.191, 4.562], [0.12, 3.987, 10.12], [8.692, 3.201, 2.445], [3.996, 10.436, 5.267], [5.791, 0.917, 6.168], [10.102, 3.397, 6.925], [4.177, 5.73, 8.924], [0.674, 10.269, 4.619], [8.482, 10.733, 0.522], [4.382, 0.68, 3.104], [3.705, 3.159, 3.634], [1.926, 6.823, 1.069], [3.909, 5.615, 2.381], [0.859, 9.607, 7.728], [9.703, 8.107, 8.408], [5.313, 3.123, 5.464], [6.872, 8.964, 5.709], [6.08, 4.32, 3.331], [10.297, 5.179, 1.53], [7.91, 4.162, 5.431], [10.503, 7.024, 6.141], [2.789, 1.792, 1.266], [0.219, 2.441, 4.385], [0.126, 2.025, 0.981], [3.375, 1.905, 9.59], [7.082, 8.895, 2.642], [6.607, 9.259, 10.802], [6.863, 5.594, 9.268], [9.274, 8.62, 4.325], [8.143, 6.629, 5.541], [5.446, 3.312, 8.407], [5.467, 6.896, 4.17], [6.732, 1.773, 10.54], [10.735, 6.675, 10.207], [2.582, 9.132, 9.831], [2.641, 1.567, 5.619], [3.482, 8.875, 2.507], [2.525, 4.109, 10.64], [1.334, 10.327, 1.88], [7.884, 2.731, 8.252], [5.438, 10.716, 8.851]], "Ta": [[3.214, 10.856, 1.851], [7.901, 4.537, 3.459], [2.777, 7.164, 2.763], [8.653, 6.71, 9.284], [1.469, 2.387, 10.323], [10.736, 9.146, 3.332], [6.535, 3.612, 9.959], [3.371, 10.821, 9.554], [0.738, 5.431, 0.419], [6.984, 0.008, 9.971], [9.588, 3.418, 8.883], [5.569, 6.508, 7.96], [9.717, 5.193, 5.933], [8.034, 8.887, 1.054], [7.095, 7.653, 4.156], [4.327, 1.542, 4.834]]}}, "structure_relaxed_by_dft": {"cubic_cell_side_angstrom": 10.833, "positions_angstrom": {"Hf": [[6.902, 2.545, 6.4], [10.194, 10.705, 8.172], [1.676, 6.533, 6.19], [0.939, 8.14, 9.224], [3.604, 3.694, 1.613], [3.487, 3.885, 8.476], [8.764, 8.251, 6.478], [4.468, 4.901, 4.575], [10.468, 0.046, 0.832], [5.178, 9.841, 6.634], [1.97, 10.215, 6.077], [9.887, 0.77, 4.879], [1.212, 2.941, 6.248], [10.62, 3.384, 2.595]], "O": [[2.942, 4.27, 6.546], [0.997, 7.57, 3.316], [9.832, 8.784, 1.528], [2.28, 8.324, 5.753], [4.354, 10.62, 0.314], [10.525, 9.736, 9.997], [5.219, 3.877, 0.286], [8.139, 7.109, 0.182], [1.569, 4.22, 1.976], [0.658, 4.805, 5.661], [1.672, 6.645, 8.143], [8.421, 3.982, 10.247], [10.301, 1.642, 9.281], [3.338, 10.61, 7.535], [9.718, 4.807, 3.994], [8.165, 10.682, 8.601], [9.362, 10.134, 6.358], [7.374, 7.539, 7.994], [1.57, 2.916, 8.27], [5.394, 5.567, 6.358], [1.597, 0.441, 10.136], [9.801, 0.111, 2.914], [7.737, 6.284, 2.87], [8.154, 1.533, 5.294], [4.736, 8.121, 7.556], [9.278, 5.273, 8.011], [0.371, 0.975, 6.635], [2.805, 6.09, 4.451], [0.159, 3.965, 10.0], [8.582, 3.102, 2.409], [3.928, 10.301, 5.134], [5.708, 0.905, 6.075], [9.982, 3.329, 6.833], [4.182, 5.697, 8.914], [0.648, 10.158, 4.551], [8.349, 10.597, 0.546], [4.365, 0.716, 2.991], [3.597, 3.133, 3.611], [1.931, 6.844, 0.971], [3.892, 5.59, 2.276], [0.897, 9.473, 7.688], [9.644, 8.067, 8.356], [5.194, 3.109, 5.437], [6.793, 8.866, 5.667], [5.939, 4.226, 3.247], [10.175, 5.129, 1.499], [7.765, 4.116, 5.37], [10.423, 6.934, 6.116], [2.736, 1.815, 1.182], [0.202, 2.407, 4.348], [0.135, 2.033, 0.994], [3.402, 1.929, 9.464], [6.9, 8.86, 2.665], [6.509, 9.094, 10.667], [6.84, 5.524, 9.171], [9.143, 8.485, 4.277], [8.043, 6.537, 5.507], [5.426, 3.282, 8.248], [5.326, 6.844, 4.126], [6.663, 1.752, 10.475], [10.581, 6.612, 10.122], [2.672, 9.025, 9.755], [2.609, 1.554, 5.589], [3.504, 8.83, 2.42], [2.523, 4.116, 10.538], [1.307, 10.23, 1.847], [7.818, 2.682, 8.218], [5.406, 10.609, 8.692]], "Ta": [[3.21, 10.726, 1.774], [7.765, 4.445, 3.393], [2.79, 7.11, 2.696], [8.63, 6.639, 9.247], [1.496, 2.35, 10.239], [10.616, 9.011, 3.286], [6.523, 3.575, 9.832], [3.408, 10.729, 9.41], [0.776, 5.378, 0.425], [6.897, 10.821, 9.897], [9.541, 3.373, 8.792], [5.547, 6.492, 7.917], [9.582, 5.14, 5.867], [7.891, 8.751, 1.09], [6.978, 7.583, 4.122], [4.266, 1.518, 4.751]]}}, "run_times": ["melt and quench on the learned potential PET-MAD-S 1.6, 5 runs (98 to 102 atoms): 3,656 to 4,637 s each on 4 vCPUs (Intel Xeon).", "r²SCAN+rVV10 relaxation in VASP, 6 runs (98 to 102 atoms): 381 to 978 s each on 16 vCPUs (AMD EPYC, Intel Xeon).", "r²SCAN response to a field in VASP, 4 runs (98 atoms): 1,253 to 2,201 s each on 16 vCPUs (AMD EPYC, Intel Xeon).", "r²SCAN+rVV10 force constants in VASP, 4 runs (98 atoms): 542 to 942 s each on 16 vCPUs (AMD EPYC, Intel Xeon).", "r²SCAN+rVV10 elastic constants in VASP, 6 runs (98 to 102 atoms): 823 to 1,348 s each on 16 vCPUs (AMD EPYC, Intel Xeon).", "HSE06 levels in VASP, 4 runs (98 atoms): 168 to 307 s each on 16 vCPUs (AMD EPYC, Intel Xeon).", "r²SCAN optical spectrum in VASP, 4 runs (98 atoms): 431 to 757 s each on 16 vCPUs (AMD EPYC, Intel Xeon).", "melt and quench on the learned potential PET-MAD-S 1.6 (with VASP's single points, to correct its pressure) (98 atoms): 11,894 s on 4 vCPUs (AMD EPYC)."]}